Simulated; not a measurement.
{"formula": "ZrAl2", "space_group": "P6_3/mmc", "property": "relaxed structure and ground state", "method": {"name": "PBEsol", "program": "dft", "in_general": "The crystal is relaxed with density functional theory in a plane-wave PAW code, using PBEsol, a GGA functional, with spin. DFT starts from a learned potential's guess (PET-MAD or PET-OMat) where that lies near the starting structure, and from the starting structure too where the guess goes far. A few collinear magnetic orders are tried wherever a moment survives, and the relaxation keeps the starting symmetry unless such an order lowers it. All this is at 0 K, for perfectly ordered crystals, without zero-point energy, spin–orbit coupling, a Hubbard U or long-range dispersion forces."}, "structure": {"cell": {"a": 5.256, "c": 8.69}, "sites": [["Zr", "4f", "1/3", "2/3", 0.0646], ["Al", "2a", 0, 0, 0], ["Al", "6h", 0.8291, 0.6582, 0.25]], "relaxed_in": "PBEsol", "starting_structure": "a calculated one from the Materials Project", "before_relaxation": {"space_group": "P6_3/mmc", "cell": {"a": 5.276, "c": 8.739}, "sites": [["Zr", "4f", "1/3", "2/3", 0.0651], ["Al", "2a", 0, 0, 0], ["Al", "6h", 0.8293, 0.6586, 0.25]]}}, "values": {"volume_Å3_per_atom": 17.33, "density_g_per_cm3": 4.64, "formation_energy_eV_per_atom": -0.546, "band_gap_eV": 0.0, "magnetic_order": "none"}, "notes_on_the_results": {"notes": ["Relaxed ZrAl₂: space group P6_3/mmc, 12 atoms in the primitive cell, 17.33 Å³ per atom, 4.64 g/cm³", "Neighbours: Zr has 12 Al (6 at 3.08, 3 at 3.09 and 3 at 3.11 Å) and 4 Zr (1 at 3.22 and 3 at 3.24 Å). Al1 has 6 Al at 2.67 Å and 6 Zr at 3.09 Å [icosahedron]. Al2 has 6 Al (2 at 2.56, 2 at 2.67 and 2 at 2.69 Å) and 6 Zr (4 at 3.08 and 2 at 3.11 Å) [icosahedron].", "Formation energy: −0.546 eV per atom, from hcp Zr (space group P6_3/mmc) and fcc Al (space group Fm-3m).", "Magnetism: no moments. No lower state came from starting with parallel spins.", "Band gap (PBEsol): none, so it is a metal. The density of states at the Fermi level, averaged over about 0.1 eV, is 0.36 per eV per atom."]}, "run_times": {"this_calculation": ["PBEsol single point, 5 runs (12 atoms): from 5 s (75 k-points, spin-polarised) to 9 s (196 k-points, spin-polarised, light settings) on 4 vCPUs, summing to 32 s.", "PBEsol relaxation (12 atoms, 245 k-points, 5 steps): 11 s on 4 vCPUs (Intel Xeon).", "PBEsol single point with band energies (12 atoms, 320 k-points, bands at 125 k-points): 16 s on 4 vCPUs (Intel Xeon).", "Together these used 3.9 vCPU-minutes."]}}